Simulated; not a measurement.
{"formula": "NaInSe2", "space_group": "R-3m", "property": "relaxed structure and ground state", "method": {"name": "MS2", "program": "VASP 6.6.1", "in_general": "The crystal is relaxed with density functional theory in VASP, a plane-wave PAW code, using MS2, a meta-GGA functional, with spin. DFT starts from a learned potential's guess (PET-MAD or PET-OMat) where that lies near the starting structure, and from the starting structure too where the guess goes far. A few collinear magnetic orders are tried wherever a moment survives, and the relaxation keeps the starting symmetry unless such an order lowers it. All this is at 0 K, for perfectly ordered crystals, without zero-point energy, spin–orbit coupling, a Hubbard U or long-range dispersion forces. VASP gives the energies, forces and stresses, and our own optimiser moves the atoms and the cell, with the stress corrected for the finite cutoff. In our tests, runs on one structure settled in states up to 0.17 eV per atom apart, and volumes were up to 8% too small."}, "structure": {"cell": {"a": 3.977, "c": 20.858}, "sites": [["Na", "3a", 0, 0, 0], ["In", "3b", 0, 0, 0.5], ["Se", "6c", 0, 0, 0.2404]], "relaxed_in": "MS2", "starting_structure": "a measured one from the Crystallography Open Database", "before_relaxation": {"space_group": "R-3m", "cell": {"a": 3.972, "c": 20.89}, "sites": [["Na", "3a", 0, 0, 0], ["In", "3b", 0, 0, 0.5], ["Se", "6c", 0, 0, 0.24]]}}, "values": {"volume_Å3_per_atom": 23.81, "density_g_per_cm3": 5.16, "formation_energy_eV_per_atom": -0.875, "band_gap_eV": 1.42, "least_direct_gap_eV": 1.67, "magnetic_order": "none"}, "measured": ["Measured at an unlisted temperature: a = 3.972 Å and c = 20.890 Å (Hoppe et al., Zeitschrift für anorganische und allgemeine Chemie 309, 49, 1961; COD 1537426). The relaxed volume is 0.1% larger. In the measured cell, the relaxed fractional coordinates put every atom within 0.01 Å of its measured place."], "notes_on_the_results": {"notes": ["Relaxed NaInSe₂: space group R-3m, 4 atoms in the primitive cell, 23.81 Å³ per atom, 5.16 g/cm³", "Neighbours: Na has 6 Se at 3.00 Å [NaSe₆ octahedron, angles 83 to 97°]. In has 6 Se at 2.76 Å [InSe₆ octahedron]. Se has 3 In at 2.76 Å and 3 Na at 3.00 Å. The shortest Na–Na distance is 3.98 Å and In–In 3.98 Å.", "Formation energy: −0.875 eV per atom, from bcc Na (space group Im-3m), tetragonal In (space group I4/mmm) and trigonal Se (space group P3_121).", "Magnetism: no moments survive from a start with parallel spins.", "Band gap (MS2): 1.42 eV, indirect, from a point near k = (0, 0.13, 1.07) to the zone-boundary point k = (0, 0.5, 1). The least direct gap is 1.67 eV, at the zone-boundary point k = (0, 0.5, 1). Here k is in the reciprocal axes of the conventional cell."]}, "run_times": {"this_calculation": ["VASP, MS2 single point, 2 runs (4 atoms): 60 s (242 k-points) and 96 s (64 k-points, spin-polarised, light settings) on 4 vCPUs.", "The learned potential PET-OMat, finite-difference Hessian to precondition DFT's relaxation (4 atoms): 7 s on 4 vCPUs (AMD EPYC).", "VASP, MS2 relaxation (4 atoms, 64 k-points, 3 steps): 2.2 min on 4 vCPUs (AMD EPYC).", "VASP, MS2 single point with band energies (4 atoms, 108 k-points, bands at 167 k-points): 4.9 min on 4 vCPUs (Intel Xeon).", "Together these used 39 vCPU-minutes."]}}